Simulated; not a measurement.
{"formula": "In2Sn", "space_group": "I4/mmm", "property": "Bader charges", "method": {"name": "r²SCAN, with Bader's analysis of the density", "program": "our DFT code", "known_error": "In our tests on over 100 crystals, our DFT code's and VASP's mean charges of an element differed by 0.01 e in the median, and by about 0.3 e at most, in perchlorates, where our DFT code's match a calculation with all the electrons."}, "notes": ["A Bader charge is not an oxidation state: in a salt it's usually smaller, and in an alloy it also counts how the atoms share the space.", "Our own script averages the atoms' charges, and gives any maximum of the density on a bond between two like atoms of a non-metal or metalloid to those atoms.", "Electrons between the atoms, as in an electride, count as an atom's unless the density has a maximum there.", "The values leave out spin–orbit coupling.", "The remaining notes are on the crystal's structure and ground state.", "r²SCAN puts grey tin, the reference for Sn, about 0.1 eV per atom too far below white tin, the metal (against the real difference in Mehl et al., arXiv:2010.07168). So a metal's formation energy can be about 0.1 eV too high for each Sn atom, as our fit to measured intermetallics also finds, with a wide scatter. That changes its energy above the hull only where elemental Sn is a competing phase."], "caution": "The crystal's structure or ground state is in some doubt; see the notes after the results.", "values": {"mean_charges_e": {"In": 0.05, "Sn": -0.09}, "mean_basin_volumes_Å3": {"In": 26.1, "Sn": 28.1}}, "structure": {"cell": {"a": 3.232, "c": 15.382}, "sites": [["In", "4e", 0, 0, 0.3334], ["Sn", "2a", 0, 0, 0]], "relaxed_in": "r²SCAN", "starting_structure": "a calculated one from the Alexandria database"}, "ground_state": {"method": "r²SCAN", "program": "our DFT code", "energy_above_hull_meV_per_atom": 91, "magnetic_order": "none"}, "notes_on_the_results": {"notes": ["The remaining notes are on the crystal's structure and ground state.", "The crystal's relaxation began in space group Fmmm with 3 atoms in the primitive cell, and ended within 0.03 Å of the higher symmetry of space group I4/mmm.", "Another structure of this formula, one from Alexandria in space group Cmmm, lies 17 meV per atom below the crystal."]}, "run_times": {"this_property": ["Our DFT code, r²SCAN single point with Bader charges (3 atoms, 2,700 k-points): 19 s on 4 vCPUs (AMD EPYC)."]}}